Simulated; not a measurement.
{"formula": "KBe2ScF8", "space_group": "C2/m", "property": "refractive index and optical absorption", "method": {"name": "r²SCAN by independent particles, moved to HSE06's gap, without excitons, local fields, phonons or spin–orbit coupling", "program": "dft", "known_error": "In our tests on 54 crystals with direct gaps over 1.2 eV, it missed the refractive index measured below the gap by 3% on average, while Abbe numbers were about a quarter too high, and absorption near the edge was often only half the measured."}, "notes": ["The onsets rest on HSE06's gap, which is too narrow in such halides, and leave out excitons, which lower a real edge and so take back part of that error. In our tests on five, that gap lay from 1.5 eV under the measured edge of absorption to 0.3 above it.", "The remaining notes are on the crystal's structure and ground state.", "The gap of a halide in r²SCAN is typically 25 to 35% too narrow, by our tests."], "values": {"refractive_index_at_long_wavelengths": 1.36, "electronic_permittivity": 1.85, "refractive_index_at_589_nm": 1.37, "refractive_index_at_589_nm_by_polarisation": {"along b": 1.36, "at 20° from a": 1.37, "at 24° from c": 1.37}, "birefringence_at_long_wavelengths": 0.01, "birefringence_at_589_nm": 0.01, "abbe_number": 100, "onset_of_direct_absorption_at_1_per_μm_eV": 8.5, "onset_above_band_gap_eV": 0.06, "onset_of_direct_absorption_at_10_per_μm_eV": 9.57, "direct_absorption_at_589_nm_per_μm": 0, "efficiency_of_an_ideal_solar_cell_0.5_μm_thick_by_direct_absorption_percent": 0.0}, "structure": {"cell": {"a": 8.262, "b": 5.328, "c": 7.844, "beta": 93.56}, "sites": [["K", "2a", 0, 0, 0], ["Be", "4i", 0.3693, 0, 0.7169], ["Sc", "2c", 0, 0, 0.5], ["F", "4i", 0.2377, 0, 0.5629], ["F", "4i", 0.3058, 0, 0.8884], ["F", "8j", 0.0239, 0.2604, 0.3154]], "relaxed_in": "r²SCAN", "starting_structure": "a calculated one from the Alexandria database"}, "ground_state": {"method": "r²SCAN", "program": "dft", "energy_above_hull_meV_per_atom": 27, "magnetic_order": "none"}, "notes_on_the_results": {"notes": ["Every transition is moved up by 1.86 eV, which makes the least direct gap 8.44 eV, as in HSE06. That is also its band gap, to within 0.02 eV.", "The transition across r²SCAN's least direct gap, at Γ, is weak: its Kane energy 2|p|²/m is 0.03 eV, as a mean over polarisations. The first transition at that point whose mean Kane energy is 1 eV or more lies 1.43 eV higher.", "Some polarisation reaches 1 per μm at 8.44 eV, and at 8.54 eV all of them do, a spread of 0.10 eV. The first polarisation lies along b and the last at 38° from a, 90° apart. In between, the strongest absorption falls back to 1.5 per μm, at 8.50 eV.", "Up to 15 eV, the mean ε₂, smoothed by 0.1 eV, has 5 peaks, of which the lowest in energy and the most prominent are 0.20 at 8.7 eV, 1.1 at 10.6 eV, 1.6 at 12.4 eV and 1.7 at 13.9 eV."]}, "run_times": {"this_property": ["HSE06 single point with band energies (12 atoms, 30 k-points, bands at 6 k-points): 11 s on 16 vCPUs (Intel Xeon).", "r²SCAN single point with independent-particle optics (12 atoms, 96 k-points, 24-point k-mesh for the optics, 88 bands, k·p interpolation between the k-points): 36 s on 4 vCPUs (Intel Xeon).", "r²SCAN single point with independent-particle optics (12 atoms, 96 k-points, 1 k-point for the optics, 33 empty bands): 15 s on 4 vCPUs (Intel Xeon).", "Together these used 6.3 vCPU-minutes."]}}